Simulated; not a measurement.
{"material": "amorphous Ge₃₀As₆Te₆₄", "nominal_atomic_percent": {"As": 6.0, "Ge": 30.0, "Te": 64.0}, "how_its_cells_were_made": "A learned potential (a NEP) cooled 6 melts of about 100 atoms (starting temperature 1200 K) at 0.7 K/ps, under 0.3 GPa, and another, PET-MAD, annealed them. VASP, in r²SCAN+rVV10 without spin, then relaxed each glass's atoms and volume at 0 K. The melts were cooled under a load, which was chosen to bring six trial glasses near their measured densities. So fast a quench leaves more disorder than a real glass has, and the composition may really crystallise or unmix.", "cells": 6, "density": {"method": "The volume that VASP's r²SCAN+rVV10 gave after the learned potential's quench.", "known_error": "It was about 4% under the measured density in 32 chalcogenide glasses and films.", "g_per_cm3": 5.34}, "thermal_conductivity": {"method": "Calculated by the harmonic theory of Allen and Feldman, in r²SCAN+rVV10 without spin, by our plane-wave PAW DFT code. That relaxed each cell's atoms again at its volume, to 0.003 eV/Å, and found its force constants by perturbation theory, at 300 eV and Γ. They were interpolated to 4×4×4 wavevectors, with the long-ranged forces of the Born charges. Those forces are left out in cells 2, 3 and 5, where the filled and empty levels at that k-point, which may be a defect's, lie within 0.5 eV, and the levels there are smeared by 0.05 eV. A mode's diffusivity sums its couplings to the others by the heat flux, and we gave that sum's delta function a Gaussian's standard deviation of 0.29 meV, which is four spacings of the lower half of the modes. The modes have Bose–Einstein statistics, and the structure is frozen at every temperature. Anharmonicity, the long free paths of sound waves, any electrons' heat and a film's interfaces are left out.", "known_error": "It usually reads low, and it failed its check on changes. For about 35 chalcogenide glasses and films at room temperature, it gave a median of about 0.75 of the measured value, and 0.6 to 1.15 for eight in ten. Most bulk selenides read about 0.7, as did Ge₂Sb₂Te₅, the best-measured film, while one laboratory's films and two Te-rich glasses mostly read high. It followed the changes among bulk Ge–Ga–Se glasses, but among like tellurides it did worse than assuming none. Other temperatures are unchecked, and many such glasses soften or crystallise below 600 K.", "numerical_tests": "In tests on about ten chalcogenide cells, another k-point moved the value at 300 K by up to 4%, and the recommended 500 eV by about 1% at most. Leaving out the Born charges' forces lowered it by 2 to 6%. VASP's force constants, with our own sum, gave 7% more in one cell. Twice the atoms moved GeSe₂'s by −1 ± 3%.", "cautions": ["Some of these results are doubtful; see the notes after them."], "at_300_k_w_per_m_k": 0.134, "its_standard_error_over_the_cells": 0.004, "by_cell_at_300_k_w_per_m_k": {"1": 0.132, "2": 0.129, "3": 0.136, "4": 0.133, "5": 0.152, "6": 0.124}, "thermal_diffusivity_at_300_k_mm2_per_s": 0.112, "by_temperature_w_per_m_k": {"100 K": 0.127, "150 K": 0.131, "200 K": 0.133, "250 K": 0.134, "300 K": 0.134, "400 K": 0.135, "500 K": 0.135, "600 K": 0.135}, "notes_on_the_results": {"cautions": ["In cells 5 and 6, some interpolated modes away from Γ are imaginary, and are left out."]}}, "minimum_thermal_conductivity": {"method": "Cahill and Pohl's formula, for comparison, with the speeds of sound from Voigt's averages of VASP's r²SCAN+rVV10 elastic constants. For those a learned potential proposed how the ions follow a strain.", "known_error": "It reads high. For about 35 chalcogenides, the value at 300 K was a median 1.3 times the measured one, and 1.1 to 2.1 for eight in ten. Such cells' Young's moduli average about 14% under the measured ones, so the speeds are probably a little low.", "longitudinal_and_transverse_speeds_km_per_s": [2.25, 1.22], "at_300_k_w_per_m_k": 0.25, "at_high_temperature_w_per_m_k": 0.25}, "thermodynamics": {"method": "Our harmonic sums over the same r²SCAN+rVV10 modes of our DFT code, at constant volume.", "known_error": "They weren't checked against measurements. They leave out anharmonicity, expansion, the glass transition and the configurational entropy.", "heat_capacity_j_per_g_k": {"100 K": 0.181, "150 K": 0.205, "200 K": 0.215, "250 K": 0.221, "300 K": 0.224, "400 K": 0.227, "500 K": 0.228, "600 K": 0.229}, "vibrational_entropy_at_300_k_j_per_k_and_mole_of_atoms": 46.6, "zero_point_energy_mev_per_atom": 20.8}, "vibrations": {"method": "Our sums over the same harmonic r²SCAN+rVV10 modes and Allen–Feldman diffusivities of our DFT code, with the cells pooled. A participation ratio is 1 where all atoms share a mode's energy equally.", "known_error": "They weren't checked against measurements. In four cells of various glasses, VASP's wavenumbers agreed within about 5 cm⁻¹ (root mean square). So small a cell describes the lowest band poorly, and overstates a localised mode's participation ratio.", "columns": ["per cent of the modes", "their mean diffusivity in mm²/s", "per cent of the conductivity at 300 K", "their mean participation ratio at Γ", "per cent of the infrared intensity at Γ, by the Born charges of cells 1, 4 and 6"], "by_wavenumber_per_cm": {"0 to 20": [3.0, 0.501, 13.6, 0.38, 0.6], "20 to 40": [11.3, 0.27, 27.8, 0.44, 4.2], "40 to 60": [15.5, 0.188, 26.6, 0.45, 6.5], "60 to 80": [15.3, 0.128, 17.8, 0.45, 8.4], "80 to 100": [10.1, 0.077, 7.0, 0.33, 6.1], "100 to 120": [4.4, 0.03, 1.2, 0.14, 7.5], "120 to 140": [6.3, 0.026, 1.5, 0.15, 11.3], "140 to 160": [5.0, 0.02, 0.9, 0.11, 9.7], "160 to 180": [6.4, 0.018, 1.0, 0.11, 10.6], "180 to 200": [6.4, 0.015, 0.8, 0.09, 10.4], "200 to 220": [7.3, 0.018, 1.1, 0.11, 13.8], "220 to 240": [5.6, 0.012, 0.6, 0.08, 7.5], "240 to 260": [2.8, 0.006, 0.1, 0.05, 2.9], "260 to 280": [0.7, 0.001, 0.0, 0.03, 0.5]}}, "dielectric_response": {"method": "Perturbation theory in r²SCAN+rVV10 by our DFT code, on one shifted k-point, with the ions' part from the harmonic modes at Γ. One soft mode can dominate that part in a cell, so these are medians over cells 1, 4 and 6.", "known_error": "These weren't checked against measurements, and defect levels in a quenched cell's gap can inflate them. In 99 chalcogenide cells the electronic constant was a median 6% above that of a method in VASP, and the static one 9%. In cells 1, 4 and 6, the program warned that the k-points may be too few for this response.", "electronic_dielectric_constant": 15.8, "static_dielectric_constant": 26.5, "mean_born_charges_e": {"As": 0.92, "Ge": 2.01, "Te": -1.06}}, "run_times": ["r²SCAN+rVV10 relaxation, perturbation theory with a field and Allen–Feldman sums in our DFT code, 3 runs (100 atoms): 2,954 to 3,001 s each on 16 vCPUs (AMD EPYC).", "r²SCAN+rVV10 relaxation, perturbation theory and Allen–Feldman sums in our DFT code, 3 runs (100 atoms): 2,677 to 3,221 s each on 16 vCPUs (AMD EPYC)."]}